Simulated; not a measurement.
{"formula": "Li4Am(BO3)2", "space_group": "P4_2/mnm", "property": "band gap", "method": {"name": "HSE06, without phonons or spin–orbit coupling", "program": "our DFT code", "known_error": "We have no test on such magnets, and in our tests on four magnetic dioxides of actinides HSE06 missed the measured gap by 0.3 eV on average."}, "notes": ["With americium this gap may depend on the code: in our one test, of its diiodide, VASP's was 0.4 eV narrower than our DFT code's.", "HSE06 with spin–orbit coupling isn't set up here for magnets.", "Spin–orbit coupling, which is left out, splits a partly filled f shell, and may change this gap markedly.", "The remaining notes are on the crystal's structure and ground state.", "Nearly all the compounds of Am from which the hull is built are copies of like elements' compounds, so a missing competing phase is likelier than usual.", "A partly filled 5f shell has several states in r²SCAN, and a calculation can end in one that is up to 0.1 eV per atom above the lowest, with another gap and another ranking of the magnetic orders. In our tests against measurement, r²SCAN bound trivalent americium too weakly, by about 0.8 eV for each Am atom, and tetravalent by 0.4. So it can make americium divalent where it really isn't.", "The ground state's moments on americium are the spins alone, without the orbital moments that spin–orbit coupling brings. In trivalent americium, the usual kind, the orbital moment cancels the spin, so americium may really have no moment.", "r²SCAN puts the filled 5f levels of americium too high and the empty ones too low, so the real gap may be much wider than r²SCAN's, as it was by 1.5 to 2 eV in our tests of three dioxides.", "r²SCAN can choose the wrong magnetic order, or give one to a crystal that really has none."], "caution": "The crystal's structure or ground state is in some doubt; see the notes after the results.", "values": {"band_gap_eV": 0.53, "gap_type": "direct", "valence_top_at": "Γ", "conduction_bottom_at": "Γ", "least_direct_gap_eV": 0.53, "band_gap_with_spin_orbit_eV": null}, "structure": {"cell": {"a": 9.026, "c": 3.384}, "sites": [["Li", "8i", 0.1925, 0.4974, 0], ["Am", "2a", 0, 0, 0], ["B", "4f", 0.2481, 0.2481, 0], ["O", "4f", 0.3564, 0.3564, 0], ["O", "8i", 0.1014, 0.2911, 0]], "relaxed_in": "r²SCAN", "starting_structure": "a guess, made by putting other elements into another crystal's structure, with its cell estimated from like compounds, by learned potentials and a fit to DFT's volumes"}, "ground_state": {"method": "r²SCAN", "program": "our DFT code", "energy_above_hull_meV_per_atom": 30, "band_gap_eV": 0.26, "band_gap_with_spin_orbit_eV": 0.0, "magnetic_order": "ferromagnetic", "kind_of_order_is_decided_in_this_method": false}, "notes_on_the_results": {"notes": ["Both edges belong to the majority spin.", "The remaining notes are on the crystal's structure and ground state.", "The crystal's relaxation began in space group Pnnm with 26 atoms in the primitive cell, and ended within 0.03 Å of the higher symmetry of space group P4_2/mnm.", "The magnetic order is undecided, since the lowest states are too close to rank with confidence."]}, "run_times": {"this_property": ["Our DFT code, HSE06 single point with band energies, 2 runs (26 atoms, 32 k-points, bands at 4 k-points, spin-polarised): 3.0 to 5.4 min each on 16 vCPUs (Intel Xeon).", "Our DFT code, PBEsol+U single point (26 atoms, 12 k-points, spin-polarised): 21 s on 4 vCPUs (Intel Xeon).", "Our DFT code, HSE06 single point (26 atoms, 32 k-points, spin-polarised): 1.9 min on 16 vCPUs (Intel Xeon).", "Together these used 2.8 vCPU-hours."]}}